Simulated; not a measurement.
{"formula": "YMg11Al", "space_group": "C2/m", "property": "optical response and colour of a metal", "method": {"name": "r²SCAN", "program": "dft", "known_error": "In our tests on 21 metals, its reflectance near 633 nm missed the measured one by 4 percentage points in the median, but by 19 to 28 in copper, TiN and AuAl₂, and in an earlier test by 38 in VN."}, "notes": ["The spectrum is that of independent particles, without local fields or spin–orbit coupling. The free electrons' damping isn't calculated, but taken as 0.1 eV. The transitions between bands are smeared by 0.1 eV, and their lifetimes, which would smooth peaks and dips, are left out.", "A reflectance is a flat surface's at normal incidence, and the colour is that of its mirror reflection in daylight. They and ε are means over polarisations. The film is free-standing and has that mean ε, and the sunlight is AM1.5G. The sphere is far smaller than the wavelength, and a value for a range is a mean over photon energy.", "The lowest plasmon is taken as the first energy at which ε₁ rises through zero with an ε₂ under 2, or under 5 if that zero is sharp. The strongest peak of energy loss can lie far higher. Over 8 eV ε₁ often grazes zero, so the plasmon can be many eV wide, and another zero could have counted. Its energy hasn't been tested against measurement."], "structure": {"cell": {"a": 5.784, "b": 14.395, "c": 7.663, "beta": 111.57}, "sites": [["Y", "2a", 0, 0, 0], ["Mg", "2c", 0, 0, 0.5], ["Mg", "4e", 0.25, 0.25, 0], ["Mg", "8j", 0.1041, 0.3957, 0.2139], ["Mg", "8j", 0.1797, 0.1735, 0.3552], ["Al", "2d", 0, 0.5, 0.5]], "relaxed_in": "r²SCAN", "starting_structure": "a calculated one from the Alexandria database"}, "values": {"unscreened_plasma_energy_of_free_electrons_eV": 4.41, "least_unscreened_plasma_energy_over_polarisations_eV": 3.93, "polarisation_of_plasmon_and_onset": "in the direction in which the crystal conducts best", "lowest_plasmon_eV": 11.31, "interband_onset_eV": null, "reflectance_percent": {"450 nm": 81, "550 nm": 79, "633 nm": 79, "650 nm": 79}, "permittivity_at_633_nm": {"ε1": -26, "ε2": 24}, "interband_ε2": {"0.5 eV": 88, "0.75 eV": 78, "1 eV": 62, "1.25 eV": 58, "1.5 eV": 46, "2 eV": 22, "3 eV": 6.3, "5 eV": 1.3}, "plasmonic_quality_−ε1/ε2_at_633_nm": 1.1, "colour_CIELAB": {"L*": 91, "a*": 0, "b*": -1, "C*": 1}, "sunlight_absorbed_by_an_opaque_piece_percent": 22, "daylight_through_a_10_nm_film_percent": 17, "width_of_hyperbolic_range_eV": 0.0, "absorption_of_a_small_sphere_in_water_um2_per_um3": {"400 to 700 nm": 8.6, "700 to 1350 nm": 2.4}, "mean_interband_ε2_from_800_to_2500_nm": 65}, "ground_state": {"method": "r²SCAN", "program": "dft", "energy_above_hull_meV_per_atom": 44, "magnetic_order": "none"}, "notes_on_the_results": {"notes": ["The free electrons' plasma energy is 4.41 eV (5.2 at 3° from a, 4.0 along b and 3.9 nearly perpendicular to the ab plane). The plasmon is given for light polarised in the direction in which the crystal conducts best. With the transitions between bands, the lowest plasmon lies at 11.31 eV, where that polarisation's ε₁ rises through zero and ε₂, with the free electrons' part, is 0.08.", "For light polarised in the direction in which the crystal conducts best, the ε₂ of the transitions between bands is already over 1 at 0.3 eV, the lowest energy that is looked at, so no onset is given. A clear window, in which it stays under 1 just above the plasmon, is looked for only where the plasmon lies under 5 eV.", "The absorption of a small sphere of it in water has no strong, clear peak between 0.5 and 5 eV, but rises to 230 μm² per μm³ by 5 eV. The sphere's plasmon needs ε₁ near −3.5 and a small ε₂.", "From 0.64 eV to 0.70 eV, ε₁ is negative for one polarisation and positive for another. But to count as hyperbolic it has to be larger in size than ε₂ in both, and no such range is 0.05 eV wide. Within that stretch it comes nearest at 0.68 eV, where ε is −36 + 74i along a and 1.2 + 90i perpendicular to the ab plane."]}, "run_times": {"this_property": ["r²SCAN single point with independent-particle optics (13 atoms, 240 k-points, 153 bands, k·p interpolation between the k-points): 66 s on 16 vCPUs (AMD EPYC)."]}}